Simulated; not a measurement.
{"formula": "Zn2(SeO4)(TeO3)", "space_group": "P2_1", "property": "dielectric response", "method": {"name": "r²SCAN perturbation theory, at 0 K", "program": "dft", "known_error": "In our tests against measurements, in r²SCAN, electronic permittivities of main-group and closed-shell compounds were typically 4% too high (65 crystals), and static ones under 20 were 4% off (85, mostly measured at room temperature)."}, "notes": ["The indices and the reflectance, at normal incidence, hold well below the gap and above the vibrations, and the polarisability is by Clausius and Mossotti's relation. A single permittivity is a mean over directions, and the single index and the reflectance follow from the mean electronic permittivity. The principal indices are listed lowest first, and the birefringence is their spread.", "Tensors have x along a and y in the plane of a and b, and a Born tensor is that of the atom at its site's listed position, with a row for each direction of the field. An element's sites are numbered in the structure's order.", "The listed frequencies are harmonic, at Γ and transverse, with each degenerate set given once. Stability away from Γ wasn't calculated.", "The static permittivity is for a cell that keeps its shape, so it leaves out any part from a piezoelectric strain.", "The values leave out spin–orbit coupling.", "The remaining notes are on the crystal's structure and ground state.", "The gap in r²SCAN is typically 20 to 30% too narrow, by our tests."], "values": {"static_permittivity": 9.94, "electronic_permittivity": 3.49, "ionic_permittivity": 6.45, "refractive_index": 1.87, "principal_refractive_indices": [1.841, 1.851, 1.915], "birefringence": 0.075, "reflectance_below_the_gap": 0.092, "electronic_polarisability_Å3_per_formula_unit": 16.2, "static_permittivity_tensor": [[9.21, 0, 1.39], [0, 11.1, 0], [1.39, 0, 9.54]], "electronic_permittivity_tensor": [[3.54, 0, 0.12], [0, 3.39, 0], [0.12, 0, 3.56]], "born_charges_e": [{"site": "Zn1", "mean": 2.43, "tensor": [[2.32, -0.31, 0.06], [0.05, 2.45, -0.18], [-0.08, -0.05, 2.51]]}, {"site": "Zn2", "mean": 2.33, "tensor": [[2.64, -0.09, 0.12], [0.29, 2.22, -0.06], [-0.06, 0.35, 2.15]]}, {"site": "Te", "mean": 3.39, "tensor": [[3.42, 0.1, 0.37], [0.28, 3.23, 0.96], [0.55, 0.84, 3.52]]}, {"site": "Se", "mean": 3.72, "tensor": [[3.62, -0.06, 0.34], [0.12, 3.26, -0.33], [0.41, 0.31, 4.28]]}, {"site": "O1", "mean": -1.76, "tensor": [[-1.79, 0.6, -0.39], [0.35, -2.37, 0.05], [-0.25, -0.19, -1.12]]}, {"site": "O2", "mean": -1.69, "tensor": [[-2.04, 0.54, 0.61], [0.29, -1.42, 0.18], [0.3, -0.05, -1.6]]}, {"site": "O3", "mean": -1.58, "tensor": [[-2.25, 0.57, -0.19], [0.41, -1.17, 0.09], [-0.2, 0.24, -1.32]]}, {"site": "O4", "mean": -1.79, "tensor": [[-1.58, -0.32, -0.59], [-0.67, -1.75, -0.89], [-0.19, -0.25, -2.05]]}, {"site": "O5", "mean": -1.55, "tensor": [[-1.8, 0.56, 0.25], [0.52, -1.47, -0.19], [0.26, -0.3, -1.39]]}, {"site": "O6", "mean": -1.88, "tensor": [[-1.36, 0.19, -0.74], [0.07, -1.42, -0.07], [-0.97, -0.11, -2.85]]}, {"site": "O7", "mean": -1.62, "tensor": [[-1.17, -0.05, 0.15], [-0.13, -1.56, 0.65], [0.23, 0.55, -2.13]]}], "infrared_active_frequencies_cm-1": [51, 71, 80, 85, 91, 98, 105, 107, 109, 112, 120, 124, 135, 142, 157, 160, 163, 169, 179, 189, 197, 198, 200, 214, 225, 241, 248, 252, 265, 283, 293, 298, 315, 324, 332, 372, 373, 382, 388, 411, 418, 422, 443, 444, 475, 508, 514, 532, 540, 659, 689, 697, 706, 755, 765, 801, 814, 822, 831, 835, 841, 865, 884], "permittivity_that_each_adds": [1.03, 0.1, 0.03, 0.06, 0.09, 0.36, 0.1, 0.09, 0.45, 0.06, 0.22, 0.2, 0.01, 0.32, 0.1, 0.05, 0.22, 0.41, 0.0, 0.0, 0.17, 0.01, 0.03, 0.06, 0.06, 0.21, 0.07, 0.03, 0.04, 0.04, 0.11, 0.01, 0.03, 0.11, 0.0, 0.2, 0.0, 0.11, 0.05, 0.14, 0.03, 0.14, 0.04, 0.01, 0.0, 0.03, 0.02, 0.03, 0.16, 0.08, 0.12, 0.05, 0.06, 0.06, 0.0, 0.0, 0.02, 0.0, 0.09, 0.02, 0.06, 0.04, 0.0], "other_optical_frequencies_cm-1": [], "highest_polar_longitudinal_frequency_cm-1": 890}, "structure": {"cell": {"a": 5.189, "b": 8.184, "c": 7.206, "beta": 101.9}, "sites": [["Zn", "2a", 0.0084, 0, 0.2441], ["Zn", "2a", 0.4587, 0.1928, 0.0202], ["Te", "2a", 0.0083, 0.9157, 0.8284], ["Se", "2a", 0.4568, 0.2977, 0.5766], ["O", "2a", 0.1806, 0.7109, 0.8498], ["O", "2a", 0.2142, 0.3762, 1.0005], ["O", "2a", 0.2378, 0.8493, 0.4312], ["O", "2a", 0.2478, 1.0015, 0.0438], ["O", "2a", 0.2902, 0.4601, 0.616], ["O", "2a", 0.31, 0.2241, 0.3665], ["O", "2a", 0.4605, 0.1536, 0.7381]], "relaxed_in": "r²SCAN", "starting_structure": "a calculated one from the Open Quantum Materials Database"}, "ground_state": {"method": "r²SCAN", "program": "dft", "energy_above_hull_meV_per_atom": 38, "magnetic_order": "none"}, "notes_on_the_results": {"notes": ["Light that passes straight through the layers has indices of 1.841 and 1.880, which differ by 0.039.", "For a field straight across the layers the static permittivity is 9.54. Of the 6.45 that the ions add to the mean permittivity, 1.03 comes from the vibration at 51 cm⁻¹ (kinetic energy 34% Zn, 26% O, 22% Te and 19% Se). The polar vibrations' mean frequency, weighted by what each adds and taken over inverse squares, is 100 cm⁻¹.", "The lowest optical vibration's kinetic energy is 34% Zn, 26% O, 22% Te and 19% Se, and the highest one's 82% O and 17% Se."]}, "run_times": {"this_property": ["r²SCAN DFPT Γ-point phonons, permittivity and Born charges with their ground state (22 atoms, 36 k-points, further k-points of its own for the field's response): 1.8 min on 16 vCPUs (Intel Xeon)."]}}